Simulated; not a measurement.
{"formula": "Fe3CoNi6", "space_group": "P2_1/m", "property": "relaxed structure and formation energy", "method": {"name": "r²SCAN", "program": "dft", "known_error": "On magnetic metals in our tests, it missed measured formation enthalpies by 0.08 eV per atom and volumes by 2% on average. Its competing phases and elements may have used any of our builds. Put on one zero, their energies agreed within 0.13 meV per atom in nine of ten, but about one magnetic run in fifty ended in another state."}, "notes": ["A learned potential took the relaxation's first steps, and DFT finished it. No distortion of lower symmetry was looked for, except any that an order of spins or orbitals brings, so the crystal may be unstable against one.", "The hull is built from a list of measured and predicted phases of these elements, in the same method. Most of those were relaxed by a learned potential and then loosely by DFT, which in a few left the potential's cell as it was.", "In our tests the cohesive energies of 22 transition metals missed by 0.4 eV per atom on average, and a compound carries its elements' errors in proportion.", "The states at the Fermi level are averaged over about 0.1 eV.", "A label such as Fe1 counts that element's sites, in the structure's order.", "The formation energy is relative to ferromagnetic bcc Fe, ferromagnetic fcc Co (lower in r²SCAN than its usual form) and ferromagnetic fcc Ni.", "Our list of phases has no other structure of this formula, so none was compared.", "r²SCAN puts the magnetic metals Cr, Fe and Co too low in energy beside many of their compounds, so one that has been made can seem unstable, most of all where that element is among its competing phases. In our tests, the formation energies of CoSb, Co₂P, Zr₂Co, HfCo₂, FeGe, FeSi and Cr₃Si lay about 0.1 to 0.2 eV per atom above measured ones, but those of Pt's alloys with Cr or Fe (CrPt₃, FePt, FePt₃ and Fe₃Pt) lay about as far below.", "r²SCAN can give a metal moments that are too large, or that the real one lacks, and can choose the wrong order."], "structure": {"cell": {"a": 6.633, "b": 4.041, "c": 8.632, "beta": 109.07}, "sites": [["Fe", "2e", 0.0881, 0.25, 0.2348], ["Fe", "2e", 0.2971, 0.25, 0.0291], ["Fe", "2e", 0.694, 0.25, 0.6284], ["Co", "2e", 0.9021, 0.25, 0.4366], ["Ni", "2e", 0.1044, 0.25, 0.733], ["Ni", "2e", 0.2996, 0.25, 0.5365], ["Ni", "2e", 0.4983, 0.25, 0.3293], ["Ni", "2e", 0.4999, 0.25, 0.8318], ["Ni", "2e", 0.6947, 0.25, 0.1356], ["Ni", "2e", 0.8965, 0.25, 0.9325]], "relaxed_in": "r²SCAN", "before_relaxation": {"source": "a calculated one from the Alexandria database", "space_group": "P2_1/m", "cell": {"a": 6.657, "b": 4.07, "c": 8.686, "beta": 108.74}, "sites": [["Fe", "2e", 0.0947, 0.25, 0.2348], ["Fe", "2e", 0.2994, 0.25, 0.031], ["Fe", "2e", 0.6964, 0.25, 0.6303], ["Co", "2e", 0.9026, 0.25, 0.4356], ["Ni", "2e", 0.1023, 0.25, 0.7321], ["Ni", "2e", 0.299, 0.25, 0.5356], ["Ni", "2e", 0.4995, 0.25, 0.3312], ["Ni", "2e", 0.5011, 0.25, 0.8334], ["Ni", "2e", 0.6995, 0.25, 0.1367], ["Ni", "2e", 0.8987, 0.25, 0.9325]]}}, "values": {"formation_energy_eV_per_atom": -0.076, "energy_above_hull_meV_per_atom": 72, "cohesive_energy_eV_per_atom": 4.74, "band_gap_eV": 0.0, "states_at_fermi_level_per_eV_per_atom": 0.62, "unenhanced_sommerfeld_coefficient_mJ_per_K2_per_mol_of_atoms": 1.45, "density_g_per_cm3": 8.79, "volume_Å3_per_atom": 10.93, "magnetic_order": "ferromagnetic", "kind_of_order_is_decided_in_this_method": true, "net_moment_μB_per_formula_unit": 14.95, "dimensions_of_bonding": 3, "is_polar": false, "nearest_neighbours_Å": {"Ni–Ni": 2.43, "Fe–Co": 2.44, "Fe–Ni": 2.45}, "neighbours": {"Fe1": "1 Co at 2.44 Å, 8 Ni at 2.45 to 2.57 Å and 3 Fe (2 at 2.54 and 1 at 2.59 Å) [anticuboctahedron]", "Fe2": "11 Ni at 2.46 to 2.51 Å and 1 Fe at 2.59 Å [anticuboctahedron]", "Fe3": "9 Ni at 2.47 to 2.57 Å, 1 Co at 2.48 Å and 2 Fe at 2.54 Å [anticuboctahedron]", "Co": "2 Fe at 2.44 and 2.48 Å, 2 Co at 2.46 Å and 8 Ni at 2.47 to 2.53 Å [anticuboctahedron]", "Ni1 and Ni2": "5 Ni at 2.45 to 2.54 Å, 4 Fe at 2.45 to 2.57 Å and 3 Co at 2.47 to 2.49 Å [anticuboctahedron]", "Ni3": "6 Ni at 2.43 to 2.54 Å, 5 Fe (3 at 2.48, 1 at 2.50 and 1 at 2.57 Å) and 1 Co at 2.53 Å [anticuboctahedron]", "Ni4": "8 Ni at 2.46 to 2.52 Å and 4 Fe (2 at 2.49 and 2 at 2.51 Å) [anticuboctahedron]", "Ni5": "7 Ni at 2.43 to 2.53 Å, 4 Fe (1 at 2.47, 2 at 2.48 and 1 at 2.49 Å) and 1 Co at 2.51 Å [anticuboctahedron]", "Ni6": "7 Fe at 2.47 to 2.53 Å and 5 Ni (1 at 2.49, 2 at 2.51 and 2 at 2.53 Å) [anticuboctahedron]"}, "lowest_mixture_of_other_formulas": [{"formula": "FeNi3", "space_group": "Pm-3m", "share_of_atoms": 0.8, "formation_energy_eV_per_atom": -0.13, "structure_is_from": "the Materials Project"}, {"formula": "FeCo", "space_group": "Pm-3m", "share_of_atoms": 0.2, "formation_energy_eV_per_atom": -0.219, "structure_is_from": "the Materials Project"}], "energy_above_that_mixture_meV_per_atom": 72}, "notes_on_the_results": {"notes": ["The relaxed crystal is itself among the listed phases, one from Alexandria."]}, "run_times": {"relaxation_and_ground_state": ["The learned potential PET-OMat, first guess at the structure, which DFT may not use (20 atoms): 9 s on 4 vCPUs (Intel Xeon).", "r²SCAN single point, 21 runs: from 33 s (20 atoms, 50 k-points, spin-polarised) to 9.2 min (40 atoms, 84 k-points, spin-polarised, light settings) on 4 vCPUs, summing to 50 min.", "r²SCAN single point, 27 runs (spin-polarised): from 12 s (20 atoms, 144 k-points, light settings) to 2.3 min (40 atoms, 200 k-points) on 16 vCPUs, summing to 19 min.", "r²SCAN single point, 2 runs (40 atoms, spin-polarised, light settings): 4 s (84 k-points) and 4 s (72 k-points) on one H100 GPU.", "r²SCAN relaxation, 3 runs (spin-polarised): from 5 s (20 atoms, 180 k-points, 5 steps) to 10 s (40 atoms, 90 k-points, 7 steps) on one H100 GPU, summing to 25 s.", "r²SCAN relaxation, 2 runs (spin-polarised): 53 s (20 atoms, 384 k-points, 4 steps) and 4.0 min (40 atoms, 96 k-points, 6 steps) on 16 vCPUs.", "r²SCAN single point with band energies, 2 runs (20 atoms, 384 k-points, bands at 153 k-points, spin-polarised): 5 s each on one H100 GPU.", "Together these used 9.6 vCPU-hours and 44 s of an H100."]}}